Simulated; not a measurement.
{"formula": "La2Pd3As", "space_group": "Fmmm", "property": "Bader charges", "method": {"name": "r²SCAN, with Bader's analysis of the density", "program": "our DFT code", "known_error": "In our tests on over 100 crystals, our DFT code's and VASP's mean charges of an element differed by 0.01 e in the median, and by about 0.3 e at most, in perchlorates, where our DFT code's match a calculation with all the electrons."}, "notes": ["A Bader charge is not an oxidation state: in a salt it's usually smaller, and in an alloy it also counts how the atoms share the space.", "Our own script averages the atoms' charges, and gives any maximum of the density on a bond between two like atoms of a non-metal or metalloid to those atoms.", "Electrons between the atoms, as in an electride, count as an atom's unless the density has a maximum there."], "structure": {"cell": {"a": 7.868, "b": 8.828, "c": 15.636}, "sites": [["La", "8f", 0.25, 0.25, 0.25], ["La", "8g", 0.2477, 0, 0], ["Pd", "8i", 0, 0, 0.1746], ["Pd", "16m", 0, 0.2435, 0.4149], ["As", "8i", 0, 0, 0.3343]], "relaxed_in": "r²SCAN", "starting_structure": "a calculated one from the Alexandria database"}, "values": {"mean_charges_e": {"La": 1.64, "Pd": -0.8, "As": -0.87}, "mean_basin_volumes_Å3": {"La": 21.6, "Pd": 23.0, "As": 23.4}}, "ground_state": {"method": "r²SCAN", "program": "our DFT code", "energy_above_hull_meV_per_atom": 126, "magnetic_order": "none"}, "run_times": {"this_property": ["Our DFT code, r²SCAN single point with Bader charges (12 atoms, 400 k-points): 20 s on 16 vCPUs (Intel Xeon)."]}}